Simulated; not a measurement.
{"formula": "NiCuAu2", "space_group": "Cmmm", "property": "electric field gradients and quadrupole couplings", "method": {"name": "r²SCAN", "program": "our DFT code", "known_error": "These runs use our DFT code's usual PAW data, as the ground state did."}, "notes": ["The gradients are for atoms at rest. Vzz is the tensor's principal value of largest size. A coupling is the size of eQVzz/h, for the isotope's tabulated quadrupole moment Q (Stone, IAEA, INDC(NDS)-0833, 2021).", "Spin–orbit coupling is left out, which can move the gradients at and beside Au. In our tests it moved some heavy elements' by next to nothing, and Bi's in Bi₂Se₃ by over half."], "caution": "Some of these results are doubtful; see the notes after them.", "structure": {"cell": {"a": 5.755, "b": 6.94, "c": 2.847}, "sites": [["Ni", "2a", 0, 0, 0], ["Cu", "2b", 0.5, 0, 0], ["Au", "4f", 0.25, 0.25, 0.5]], "relaxed_in": "r²SCAN", "starting_structure": "a calculated one from the Alexandria database"}, "values": {"sites": {"Ni": {"Vzz_1e21_V_per_m2": 0.55, "asymmetry": 0.59, "isotope": "61Ni", "quadrupole_coupling_size_MHz": 2.14, "highest_NQR_line_MHz": 1.13}, "Cu": {"Vzz_1e21_V_per_m2": 0.97, "asymmetry": 0.54, "isotope": "63Cu", "quadrupole_coupling_size_MHz": 5.15, "highest_NQR_line_MHz": 2.7}, "Au": {"Vzz_1e21_V_per_m2": 5.89, "asymmetry": 0.05, "isotope": "197Au", "quadrupole_coupling_size_MHz": 77.9, "highest_NQR_line_MHz": 38.9}}}, "ground_state": {"method": "r²SCAN", "program": "our DFT code", "energy_above_hull_meV_per_atom": 62, "magnetic_order": "antiferromagnetic", "kind_of_order_is_decided_in_this_method": false}, "notes_on_the_results": {"notes": ["Among the atoms of Au, Vzz lies along 4 different directions.", "By Löwdin's projections in our DFT code, Au's d orbitals hold 9.73 electrons, and dxy + dx²−y² − (dxz + dyz)/2 − dz² is −0.02, with z along the axis of Vzz. These counts move charge from anions to cations, so they compare only between sites with like neighbours, and to about 0.03 electron. A positive imbalance makes Vzz more positive, but uneven p orbitals, which aren't counted, often outweigh it.", "The gradient at Au is less sure than the known error says. Those of linear gold(I) were 11 to 38% too small, and those of square-planar gold(III) up to 1.9 mm/s off, most of all where the measured one is near zero.", "The gradient at Ni is less sure than the known error says. In our repeats of gradients over 0.3 × 10²¹ V/m² that passed our other checks, our DFT code's and VASP's sizes differed by over a quarter at 17 of 48 sites of Ni, against 4% of the sites of most other elements.", "At Ni and Cu, a coarser mesh of k-points may change the gradient by up to a quarter, or by 0.04 × 10²¹ V/m² where it is small.", "The gradients are those of the magnetic state, whose order, uneven filling of the orbitals or slight distortion can give a site a gradient or an asymmetry that the structure's symmetry forbids. Where it makes a site's atoms differ, the largest is given. Vzz runs from +5.50 to +5.89 at Au. An NQR line leaves out the hyperfine field of that order, which would split it.", "The remaining notes are on the crystal's structure and ground state.", "The magnetic order is undecided, since the lowest states are too close to rank with confidence. DFT often gives a metal weak moments that the real one lacks, so this one's may not be real."]}, "run_times": {"this_property": ["Our DFT code, r²SCAN single point with electric field gradients (16 atoms, 864 k-points, spin-polarised): 3.4 min on 16 vCPUs (Intel Xeon).", "Our DFT code, r²SCAN single point with electric field gradients on a coarser k-mesh as a check (16 atoms, 420 k-points, spin-polarised): 86 s on 16 vCPUs (Intel Xeon).", "Our DFT code, r²SCAN single point (16 atoms, 960 k-points, spin-polarised): 3.2 min on 16 vCPUs (AMD EPYC).", "Together these used 2.1 vCPU-hours."]}}